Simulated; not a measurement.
{"formula": "CsSc(SeO3)2", "space_group": "Pnma", "property": "the gap and the moments in a hybrid functional", "method": {"name": "a hybrid functional, starting from the crystal as relaxed in r²SCAN", "program": "dft", "settings": {"hybrid": "r2SCANh"}, "run_in": "r²SCANh", "as_run": ["The DFT code calculated the crystal as relaxed in r²SCAN, with no atom moved, in r²SCANh, which has 10% exact exchange at every range, with the rest of exchange and correlation from r²SCAN."], "in_general": "Bands and any moments are made self-consistent in the hybrid from the ground state's magnetic order, with atoms held and without spin–orbit coupling. The less a crystal screens, the more exact exchange it needs. In our tests against 125 nonmagnetic solids' measured gaps, HSE06 was mostly nearer where PBE0 gave under 5 eV, which averaged 0.5 too wide. PBE0 was nearer above. Beyond 6.5 eV both fell short. The DFT code gives the levels and the moments, and our own scripts find the band edges among them."}, "notes": ["The DFT code calculated the crystal as relaxed in r²SCAN, with no atom moved, in r²SCANh, which has 10% exact exchange at every range, with the rest of exchange and correlation from r²SCAN."], "values": {"band_gap_by_r²SCANh_in_eV": 5.61}, "structure": {"cell": {"a": 17.629, "b": 5.629, "c": 7.015}, "sites": [["Cs", "4c", 0.1064, 0.25, 0.1299], ["Sc", "4c", 0.3705, 0.25, 0.1465], ["Se", "4c", 0.0314, 0.25, 0.6091], ["Se", "4c", 0.2505, 0.25, 0.5844], ["O", "4c", 0.315, 0.25, 0.405], ["O", "4c", 0.4348, 0.25, 0.8848], ["O", "8d", 0.0524, 0.0139, 0.7518], ["O", "8d", 0.1953, 0.0164, 0.5209]], "relaxed_in": "r²SCAN", "starting_structure": "a measured one from the Crystallography Open Database"}, "notes_on_the_results": {"notes": ["Band gap (r²SCANh): 5.61 eV, indirect, from a point near k = (0, 0.25, 0.27) to the zone-boundary point k = (0, 0.5, 0.5). The least direct gap is 5.65 eV, at the zone-boundary point k = (0, 0.5, 0.5). r²SCAN's own gap is 4.76 eV, and its least direct gap is 4.79 eV. Here k is in the reciprocal axes of the conventional cell."]}, "run_times": {"this_calculation": ["r²SCANh single point with band energies (40 atoms, 12 k-points, bands at 9 k-points): 65 s on 32 vCPUs (AMD EPYC)."]}}